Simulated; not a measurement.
{"formula": "CuGeF6", "space_group": "P-1", "property": "surface energy and band edges", "of": {"face": "(1 1 1)", "termination": "F, with 2 F at 1.24 Å beneath it as cut"}, "method": {"name": "r²SCAN on a slab, with HSE06 for the band edges that are marked so", "program": "dft", "known_error": "Magnets with a gap are untested, and on ten faces of other crystals ionisation energies were on average 0.8 eV too low in r²SCAN and 0.4 eV off in HSE06, and up to 1.7 and 1.1 too low."}, "notes": ["The slab was started in the crystal's magnetic order, and no other was tried at the face.", "The band edges are the crystal's own, and leave out the face's states in the gap.", "The moments are sizes, for each element's outermost atoms, however deep those lie. Each is within a sphere whose radius is about 0.4 of its atom's shortest bond, so a change in that bond at the face changes the value by that alone.", "The cut parts a slightly buckled plane of atoms, and a face that ends in the whole plane can have very different values.", "The cut breaks 7.5 Cu–F (1.93 Å) bonds per nm², for the two new faces together.", "The slab's atoms weren't shaken in DFT, so any distortion that orders the orbitals at the face may have been missed. In our tests with a U on six faces whose ions have a choice of orbitals, shaking lowered two surface energies, by 12 and 23%.", "The slab is bare and stoichiometric. A learned potential (PET-OMat) chose its cut and starting positions, from which r²SCAN relaxed it, with its middle held. A reconstruction may have been missed.", "The remaining notes are on the crystal's structure and ground state.", "r²SCAN can choose the wrong magnetic order, or give one to a crystal that really has none."], "caution": "The crystal's structure or ground state is in some doubt; see the notes after the results.", "structure": {"cell": {"a": 4.829, "b": 4.955, "c": 5.164, "alpha": 63.11, "beta": 89.73, "gamma": 61.68}, "sites": [["Cu", "1a", 0, 0, 0], ["Ge", "1f", 0.5, 0, 0.5], ["F", "2i", 0.1356, 0.1262, 0.256], ["F", "2i", 0.2555, 0.1334, 0.7389], ["F", "2i", 0.4169, 0.4373, 0.2783]], "relaxed_in": "r²SCAN", "starting_structure": "a calculated one, made by putting other elements into a structure from the Materials Project or the Crystallography Open Database and relaxing it with the learned potential PET-OMat", "slab": {"atoms": 80, "thickness_A": 17.6, "surface_cell": {"a": 5.3, "b": 10.03, "gamma": 86.2}}}, "values": {"surface_energy_J_per_m2": 0.37, "ionisation_energy_eV": 8.14, "electron_affinity_eV": 6.9, "ionisation_energy_hse06_eV": 10.21, "electron_affinity_hse06_eV": 5.45, "gap_at_face_eV": 0.56, "empty_surface_states_below_conduction_bottom_eV": 0.68, "tensile_surface_stress_averaged_over_directions_N_per_m": 1.6, "outer_atoms_move_out_from_slab_middle_A": {"F": 0.11}, "moment_within_spheres_of_topmost_atoms_μB": {"Cu": 0.79}, "their_moment_within_spheres_in_the_crystal_μB": {"Cu": 0.81}}, "ground_state": {"method": "r²SCAN", "program": "dft", "energy_above_hull_meV_per_atom": 0, "magnetic_order": "antiferromagnetic"}, "notes_on_the_results": {"notes": ["The remaining notes are on the crystal's structure and ground state.", "Without a U, the gap in r²SCAN of a compound with moments on an open d shell can be several times too narrow."]}, "run_times": {"this_property": ["The learned potential PET-OMat, first guess at the structure, which DFT may not use (16 atoms): 11 s on 4 vCPUs (AMD EPYC).", "The learned potential PET-OMat, screening and relaxations of candidate slabs, 4 runs: from 1.7 min (at most 96 atoms, 1 face) to 8.6 min (at most 96 atoms, 12 faces) on 16 vCPUs (AMD EPYC), summing to 18 min.", "r²SCAN relaxation in a fixed cell, 6 runs (spin-polarised, cell with vacuum): from 41 s (48 atoms, 6 k-points, 6 steps) to 87 s (80 atoms, 8 k-points, 7 steps) on 16 vCPUs (AMD EPYC), summing to 7.3 min.", "r²SCAN single point, 14 runs (spin-polarised): from 7 s (16 atoms, 84 k-points) to 93 s (80 atoms, 18 k-points, cell with vacuum) on 16 vCPUs (AMD EPYC), summing to 8.3 min.", "r²SCAN single point with band energies, 3 runs (80 atoms, bands at 22 k-points, spin-polarised, cell with vacuum): from 2.1 min (10 k-points) to 2.6 min (18 k-points) on 16 vCPUs (AMD EPYC), summing to 7.2 min.", "r²SCAN single point with band energies (16 atoms, 40 k-points, bands at 1 k-point, spin-polarised): 13 s on 4 vCPUs (AMD EPYC).", "HSE06 single point with band energies (16 atoms, 40 k-points, bands at 2 k-points, spin-polarised): 30 s on 16 vCPUs (AMD EPYC).", "HSE06 single point, 3 runs (48 atoms, spin-polarised, cell with vacuum): from 3.0 min (6 k-points) to 4.7 min (8 k-points) on 16 vCPUs (AMD EPYC), summing to 11 min.", "Together these used 14 vCPU-hours.", "These runs were for 3 cuts of its faces together."]}}